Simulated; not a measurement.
{"formula": "Ni4Fe4PdS8", "space_group": "F-43m", "property": "relaxed structure and formation energy", "method": {"name": "r²SCAN", "program": "dft", "known_error": "On magnetic metals in our tests, it missed measured formation enthalpies by 0.08 eV per atom and volumes by 2% on average. Its competing phases and elements may have used any of our builds. Put on one zero, their energies agreed within 0.13 meV per atom in nine of ten, but about one magnetic run in fifty ended in another state."}, "notes": ["A learned potential took the relaxation's first steps, and DFT finished it. No distortion of lower symmetry was looked for, except any that an order of spins or orbitals brings, so the crystal may be unstable against one.", "The hull is built from a list of measured and predicted phases of these elements, in the same method. Most of those were relaxed by a learned potential and then loosely by DFT, which in a few left the potential's cell as it was.", "In our tests the cohesive energies of 22 transition metals missed by 0.4 eV per atom on average, and a compound carries its elements' errors in proportion.", "The states at the Fermi level are averaged over about 0.1 eV.", "A label such as S1 counts that element's sites, in the structure's order.", "Our list of phases has no other structure of this formula, so none was compared.", "The relaxed crystal is itself among the listed phases, one from the Materials Project.", "r²SCAN can give a metal moments that are too large, or that the real one lacks, and can choose the wrong order."], "values": {"formation_energy_eV_per_atom": -0.492, "energy_above_hull_meV_per_atom": 7, "cohesive_energy_eV_per_atom": 4.32, "band_gap_eV": 0.0, "states_at_fermi_level_per_eV_per_atom": 0.36, "unenhanced_sommerfeld_coefficient_mJ_per_K2_per_mol_of_atoms": 0.86, "density_g_per_cm3": 4.99, "volume_Å3_per_atom": 16.07, "magnetic_order": "antiferromagnetic", "kind_of_order_is_decided_in_this_method": true, "net_moment_μB_per_formula_unit": 0.0, "dimensions_of_bonding": 3, "is_polar": false, "nearest_neighbours_Å": {"Ni–S": 2.18, "Fe–S": 2.24, "Pd–S": 2.54}, "neighbours": {"Ni": "4 S (1 at 2.18 and 3 at 2.26 Å) and 3 Fe at 2.59 Å [NiS₄ tetrahedron]", "Fe": "4 S (3 at 2.24 and 1 at 2.25 Å) and 3 Ni at 2.59 Å [FeS₄ tetrahedron]", "Pd": "6 S at 2.54 Å [PdS₆ octahedron]", "S1": "4 Ni at 2.18 Å", "S2": "4 Fe at 2.25 Å", "S3": "2 Fe at 2.24 Å, 2 Ni at 2.26 Å and 1 Pd at 2.54 Å"}, "shortest_distances_of_other_pairs_Å": {"Ni–Ni": 3.56, "Fe–Fe": 3.6}, "lowest_mixture_of_other_formulas": [{"formula": "FeS", "space_group": "P4/nmm", "share_of_atoms": 0.471, "formation_energy_eV_per_atom": -0.55, "structure_is_from": "the Materials Project"}, {"formula": "Ni3S2", "space_group": "R32", "share_of_atoms": 0.294, "formation_energy_eV_per_atom": -0.432, "structure_is_from": "the Materials Project"}, {"formula": "NiPd3S4", "space_group": "P4_2/m", "share_of_atoms": 0.157, "formation_energy_eV_per_atom": -0.482, "structure_is_from": "our own calculations"}, {"formula": "NiS", "space_group": "P6_3/mmc", "share_of_atoms": 0.078, "formation_energy_eV_per_atom": -0.486}], "energy_above_that_mixture_meV_per_atom": 7}, "structure": {"cell": {"a": 10.3}, "sites": [["Ni", "16e", 0.3722, 0.3722, 0.3722], ["Fe", "16e", 0.6236, 0.6236, 0.6236], ["Pd", "4a", 0, 0, 0], ["S", "4c", 0.25, 0.25, 0.25], ["S", "4d", 0.75, 0.75, 0.75], ["S", "24f", 0.247, 0, 0]], "relaxed_in": "r²SCAN", "before_relaxation": {"source": "a calculated one from the Alexandria database", "space_group": "F-43m", "cell": {"a": 10.065}, "sites": [["Ni", "16e", 0.3727, 0.3727, 0.3727], ["Fe", "16e", 0.6256, 0.6256, 0.6256], ["Pd", "4a", 0, 0, 0], ["S", "4c", 0.25, 0.25, 0.25], ["S", "4d", 0.75, 0.75, 0.75], ["S", "24f", 0.2491, 0, 0]]}}, "notes_on_the_results": {"notes": ["Through its 4 S, Ni shares edges with 3 Fe, and corners with 6 Ni (Ni–S–Ni 109 to 111°) and 3 Pd. Through its 4 S, Fe shares edges with 3 Ni, and corners with 6 Fe (Fe–S–Fe 107 to 109°) and 3 Pd. Through its 6 S, Pd shares corners with 12 Ni and 12 Fe.", "The formation energy is relative to ferromagnetic fcc Ni, ferromagnetic bcc Fe, fcc Pd (ferromagnetic in r²SCAN, unlike the real metal; the moments lower that metal by about 10 meV per Pd atom) and orthorhombic S₈.", "In its magnetic order, a distortion strains the crystal by up to 0.9% and shifts atoms by up to 0.07 Å, which is averaged out in the structure that is given. Before that averaging, Fe has 4 S (2 at 2.23, 1 at 2.25 and 1 at 2.27 Å)."]}, "run_times": {"relaxation_and_ground_state": ["The learned potential PET-OMat, first guess at the structure, which DFT may not use (17 atoms): 9 s on 4 vCPUs (AMD EPYC).", "r²SCAN single point, 11 runs (17 atoms): from 16 s (6×6×6 k-mesh, light settings) to 50 s (4×4×4 k-mesh, spin-polarised, light settings) on 4 vCPUs (AMD EPYC), summing to 5.2 min.", "r²SCAN single point, 29 runs (spin-polarised): from 13 s (17 atoms, 4×4×4 k-mesh, light settings) to 1.8 min (34 atoms, 216 k-points) on 16 vCPUs (AMD EPYC), summing to 16 min.", "r²SCAN relaxation, 4 runs: from 10 s (17 atoms, 5×5×5 k-mesh, 6 steps) to 84 s (34 atoms, 72 k-points, spin-polarised, 5 steps) on 16 vCPUs (AMD EPYC), summing to 3.2 min.", "r²SCAN single point (17 atoms, 6×6×6 k-mesh, spin-polarised, light settings): 1.9 min on 16 vCPUs (AMD EPYC).", "r²SCAN single point with band energies (17 atoms, 432 k-points, bands at 153 k-points, spin-polarised): 53 s on 16 vCPUs (AMD EPYC).", "Together these used 6.3 vCPU-hours."]}}